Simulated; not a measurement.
{"title": "Dissociative adsorption, on bare MgO(100): H₂O dissociates at a bond to H", "sort": "dissociative adsorption", "process": "Steps of this sort occur in chemical vapour and atomic layer deposition. These molecules and this surface are one of many combinations that were calculated for comparison, and need not be a working process.", "equation": "H₂O → OH* + H*", "notation": "A star marks what is bound to the surface.", "surface": "bare MgO(100)", "molecules": ["H₂O, water"], "series": [{"series": "on several surfaces: H₂O dissociates at a bond to H", "what_changes": "the surface", "here": "bare MgO(100)"}, {"series": "on bare MgO(100): HY dissociates at a bond to H", "what_changes": "the molecule HY", "here": "H₂O"}], "method": {"slab": "The slab was cut from the bulk crystal, with 3 planes, of which the lowest is held. Its back is bare and relaxed. The cell has r²SCAN+rVV10's own lattice constants. For this record DFT relaxed all but the 32 held atoms of the slab's 96 (Mg₄₈O₄₈), in a periodic cell of 11.87 by 11.87 Å at 90° (1.41 nm²) that is 20 Å high.", "dft": "Plane-wave PAW DFT in our DFT code, with a cutoff of 540 eV (around which the plane waves fade out), the Γ point alone, Gaussian smearing of 0.01 eV and a dipole correction. Each gas is one molecule in a box, at the same cutoff. Structures were converged on r²SCAN+rVV10's own forces, to 0.03 eV/Å unless a doubt says otherwise, by our optimiser, in which a learned potential only chooses the next point. Each energy is then a single point with a search for lower electronic states, magnetic ones included. The values in HSE06-D3(BJ), rev-vdW-DF2, RPBE and ωB97M-V are such single points on r²SCAN+rVV10's structures, and not those methods' own minima or saddles. RPBE has no dispersion term, so can put a state that dispersion binds, as it does a large adsorbed molecule, far too high.", "search": "Paths were searched with the potential PET-MAD (PET-MAD-S 1.6, learned from r²SCAN without spin), with D3(BJ) added. From 1 choice of reacting atoms it relaxed 190 poses with the bonds half made, tried to climb from 3 of them to saddles, and drove the bonds from 52 other starts, and found 54 paths, repeats included. A second learned potential made 66 further searches for saddles and relaxed 200 poses of the adsorbed gas. 3 of the lowest paths were then tried in DFT. The record gives one that runs downhill from the gas if there is one, and otherwise the lowest, preferring those without side reactions. A lower path, or another reaction altogether, may exist. Any barrier between the gas and the path's start wasn't searched for in DFT.", "zero_point_terms": "They are harmonic, from the vibrations of 13 atoms at and around the reacting bonds, with all the others held. Each is for r²SCAN+rVV10's own states, and needn't suit a method whose value is between others.", "warnings": "The optimiser's points go through the program's interface for dynamics, which can warn of a trajectory's energy whenever the search jumps to an unrelated structure. A real change of electronic state at a given structure shows against its single point, and is then listed as a doubt."}, "known_errors": ["This sort of step missed our check against measurements. Against 2 measured activation energies of water's and methanol's sticking on Si(001), with zero-point terms added, r²SCAN+rVV10 was off by 0.45 eV on average (123% of their mean size), and too low in each. On the same structures the error was 0.27 eV (74%) in HSE06-D3(BJ), 0.33 eV (92%) in rev-vdW-DF2, 0.15 eV (40%) in RPBE. An apparent activation energy of sticking is only a rough measure of the saddle's energy from the gas. No precursor was checked.", "In 97 random steps of this kind, searched with one potential, a second search with twice the tries found a path more than 0.1 eV lower, or one with no barrier, in 16, where barriers averaged 0.9 eV. Three slower ones hadn't ended, and neither search can find a mechanism that wasn't among its routes.", "On our structures, mostly of non-metals, VASP's single points repeated 133 of r²SCAN+rVV10's barriers to 0.008 eV on average (1% of their mean size), and 159 reaction energies to 0.012 eV (1%). A finer k-mesh moved such values by under 0.01 eV on average (under 1%), and by 0.17 eV at most.", "Energies are electronic ones, extrapolated to no smearing, with no zero-point, thermal or entropy terms and no spin–orbit coupling. They hold for this slab and coverage, and the slab's size wasn't varied for this case."], "reacting_bonds": {"site_and_mechanism": "with the molecule's H brought to an O atom bonded to five Mg, and its O to a Mg atom bonded to five O, across the bond between those", "bonds_to_form": ["H98–O90", "O97–Mg74"], "bonds_to_break": ["H98–O97"], "bonds_free_to_break_or_stay": ["O90–Mg74"]}, "outcome": "No stable product was found. The atoms were dragged into the product's bonding, and fell out of it when they were let go.", "values": [{"quantity": "barrier", "definition": "No saddle was found, in r²SCAN+rVV10. The other methods didn't test that.", "eV": null}, {"quantity": "adsorption energy", "definition": "The energy of the path's start less that of the reactants apart. It's negative where the gas binds, before it reacts. Only places near the reacting sites were searched.", "eV": {"r²SCAN+rVV10": -0.65, "HSE06-D3(BJ)": -0.63, "rev-vdW-DF2": -0.54, "RPBE": -0.2, "ωB97M-V": -0.58}, "agreement": "The slab's 4 methods with dispersion agree on the sign, and span 0.11 eV, or 17% of r²SCAN+rVV10's value. RPBE, without dispersion, has the same sign as r²SCAN+rVV10.", "zero_point_term_to_add_eV": {"r²SCAN+rVV10": 0.09}}], "states": {"about": "All of these are r²SCAN+rVV10's, unless a key names another method. An atom's number is its place in the cell, and a bonded neighbour is any atom within about 1.3 times the sum of the covalent radii, which at a saddle can be a mere contact. Energies count from the surface before the step, with any arriving gas far away. Stiff vibrations are the harmonic ones above 1300 cm⁻¹, of the atoms around the reacting bonds alone. A slab's gap and edges are those of the whole thin slab at its k-points, surface states and underside included, so they aren't the material's own. Where a molecule has no bound empty level, its LUMO is a state of its box. The dipole is the whole cell's, and is positive where its positive end is on top.", "in_order": [{"state": "the surface before the step", "is": "a minimum", "lengths_Å": {"O90–Mg74": 2.1}, "bonded_neighbours_Å": {"Mg74": "O58 2.08, O90 2.10, O89 2.10, O85 2.10, O86 2.10", "O90": "Mg74 2.10, Mg79 2.10, Mg78 2.10, Mg75 2.10, Mg42 2.12"}, "bader_charges_e": {"Mg74": 1.74, "O90": -1.74}, "gap_eV": {"r²SCAN+rVV10": 4.09, "HSE06-D3(BJ)": 4.89}, "band_edges_from_the_vacuum_eV": {"r²SCAN+rVV10": {"highest_filled": -5.45, "lowest_empty": -1.36}, "HSE06-D3(BJ)": {"highest_filled": -6.1, "lowest_empty": -1.22}}, "dipole_e_Å": 0.0}, {"state": "the arriving gas", "is": "a molecule of H₂O", "lengths_Å": {"H98–O97": 0.96}, "stiff_vibrations_per_cm": [1642, 3811, 3913], "bonded_neighbours_Å": {"O97": "H98 0.96, H99 0.96", "H98": "O97 0.96"}, "bader_charges_e": {"O97": -1.13, "H98": 0.57}, "homo_lumo_gap_eV": {"r²SCAN+rVV10": 7.22, "HSE06-D3(BJ)": 7.97}}, {"state": "the path's start", "is": "a minimum", "energy_eV": -0.65, "lengths_Å": {"H98–O90": 1.76, "O97–Mg74": 2.19, "H98–O97": 1.0, "O90–Mg74": 2.19}, "stiff_vibrations_per_cm": [1651, 3171, 3817], "bonded_neighbours_Å": {"Mg74": "O85 2.07, O89 2.10, O86 2.13, O58 2.16, O97 2.19, O90 2.19, H98 2.18", "O90": "Mg79 2.08, Mg75 2.12, Mg78 2.12, Mg42 2.16, Mg74 2.19", "O97": "H99 0.96, H98 1.00, Mg74 2.19", "H98": "O97 1.00, Mg74 2.18"}, "bader_charges_e": {"Mg74": 1.75, "O90": -1.7, "O97": -1.25, "H98": 0.61, "sum over the atoms from the gas": -0.07}, "gap_eV": {"r²SCAN+rVV10": 4.07, "HSE06-D3(BJ)": 4.87}, "dipole_e_Å": -0.03}, {"state": "the path's end", "is": "no minimum, but the point to which the atoms were dragged", "energy_eV": -0.44, "lengths_Å": {"H98–O90": 1.1, "O97–Mg74": 2.02, "H98–O97": 1.36, "O90–Mg74": 2.35}}]}, "structures": {"about": "Positions in Å of the reacting groups and the atoms that hold them, with the vacuum along +z. The slab is periodic in its plane, so two bonded atoms may be printed a cell apart. The minima and saddles are r²SCAN+rVV10's.", "the path's start": "Mg42 7.39 4.44 8.13; O58 5.92 2.96 8.14; Mg74 5.88 2.91 10.30; Mg75 5.90 5.95 10.18; Mg78 8.90 2.94 10.19; Mg79 8.90 5.94 10.20; O85 4.41 1.46 10.23; O86 4.42 4.46 10.24; O89 7.41 1.47 10.22; O90 7.42 4.47 10.29; O97 6.28 3.38 12.40; H98 6.87 4.01 11.90; H99 5.55 3.92 12.72"}, "run_times": ["search for the step's paths with the learned potential PET-MAD and D3(BJ) (99 atoms): 835 s on 16 vCPUs (Intel Xeon).", "first guesses at the step's saddles with the learned potential PET-MAD and D3(BJ) (99 atoms): 174 s on 16 vCPUs (AMD EPYC).", "searches for saddles and their ends with a learned potential, and not DFT, 2 runs (99 atoms): 7 to 55 s each on one shared H100.", "relaxations with a learned potential, and not DFT, 2 runs (99 atoms): 10 to 65 s each on one shared H100.", "checks of the proposed structures with the learned potential PET-MAD and D3(BJ) (99 atoms): 26 s on 8 vCPUs (Intel Xeon).", "r²SCAN+rVV10 relaxation in our DFT code, with the learned potential PET-MAD choosing the steps, 3 runs (96 to 99 atoms): 38 to 45 s each on 16 vCPUs (AMD EPYC, Intel Xeon).", "r²SCAN+rVV10 single point in our DFT code, with a search for lower electronic states, 5 runs (96 to 99 atoms): 58 to 102 s each on 16 vCPUs (AMD EPYC 9755, Intel Xeon, Intel Xeon 6975P-C).", "r²SCAN+rVV10 relaxation of a molecule in our DFT code, with the learned potential PET-MAD choosing the steps (3 atoms): 12 s on 8 vCPUs (AMD EPYC).", "r²SCAN+rVV10 single point of a molecule in our DFT code, with a search for lower electronic states (3 atoms): 15 s on 8 vCPUs (AMD EPYC).", "r²SCAN+rVV10 search for saddles and their ends in our DFT code, with the learned potential PET-MAD choosing the steps (99 atoms): 886 s on 16 vCPUs (Intel Xeon).", "search for the lowest product with the learned potential PET-MAD and D3(BJ) (99 atoms): 141 s on 16 vCPUs (AMD EPYC).", "rev-vdW-DF2 single point of a molecule in our DFT code, with a search for lower electronic states (3 atoms): 11 s on 8 vCPUs (AMD EPYC).", "RPBE single point of a molecule in our DFT code, with a search for lower electronic states (3 atoms): 6 s on 8 vCPUs (AMD EPYC).", "HSE06-D3(BJ) single point of a molecule in our DFT code, with a search for lower electronic states (3 atoms): 12 s on 8 vCPUs (AMD EPYC).", "ωB97M-V single point of a molecule in our DFT code, with a search for lower electronic states (3 atoms): 34 s on 8 vCPUs (AMD EPYC).", "rev-vdW-DF2 single point in our DFT code, with a search for lower electronic states, 2 runs (96 to 99 atoms): 48 s each on 16 vCPUs (Intel Xeon, Intel Xeon 6975P-C).", "RPBE single point in our DFT code, with a search for lower electronic states, 2 runs (96 to 99 atoms): 25 to 58 s each on 16 vCPUs (AMD EPYC, Intel Xeon).", "HSE06-D3(BJ) single point in our DFT code, with a search for lower electronic states, 2 runs (96 to 99 atoms): 12 to 15 s each on one H100.", "ωB97M-V single point in our DFT code, with a search for lower electronic states, 2 runs (96 to 99 atoms): 26 to 27 s each on one H100.", "r²SCAN+rVV10 force constants by finite differences in our DFT code (3 atoms): 35 s on 8 vCPUs (AMD EPYC).", "r²SCAN+rVV10 force constants by finite differences in our DFT code, 2 runs (96 to 99 atoms): 368 to 399 s each on 16 vCPUs (AMD EPYC)."]}